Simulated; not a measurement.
{"formula": "KSbS2", "space_group": "P2/c", "property": "electric field gradients and quadrupole couplings", "method": {"name": "r²SCAN+rVV10", "program": "dft", "known_error": "In our tests on 74 crystals, 83 quadrupole couplings of various elements lay typically 10% from the measured ones, and within 25% four times in five, though small ones can be far off."}, "notes": ["The gradients are for atoms at rest. Vzz is the tensor's principal value of largest size. A coupling is the size of eQVzz/h, for the isotope's tabulated quadrupole moment Q (Stone, IAEA, INDC(NDS)-0833, 2021). A site's number counts its element's sites in the structure's order.", "Spin–orbit coupling is left out, which can move the gradients at and beside Sb. In our tests it moved some heavy elements' by next to nothing, and Bi's in Bi₂Se₃ by over half.", "The remaining notes are on the crystal's structure and ground state.", "The gap in r²SCAN+rVV10 is typically 20 to 30% too narrow, by our tests."], "caution": "Some of these results are doubtful; see the notes after them.", "structure": {"cell": {"a": 6.254, "b": 6.248, "c": 12.477, "beta": 111.12}, "sites": [["K", "4g", 0.1398, 0.243, 0.1165], ["Sb", "4g", 0.4108, 0.2839, 0.8805], ["S", "4g", 0.2212, 0.2611, 0.6465], ["S", "4g", 0.3574, 0.3308, 0.3821]], "relaxed_in": "r²SCAN+rVV10", "starting_structure": "a calculated one from the Alexandria database"}, "values": {"sites": {"K": {"Vzz_1e21_V_per_m2": 1.28, "asymmetry": 0.39, "isotope": "39K", "quadrupole_coupling_size_MHz": 1.86, "highest_NQR_line_MHz": 0.955}, "Sb": {"Vzz_1e21_V_per_m2": -26.7, "asymmetry": 0.72, "Vzz_axis": "at 47° to its shortest bond (to S)", "isotope": "121Sb", "quadrupole_coupling_size_MHz": 350, "highest_NQR_line_MHz": 97.0}, "S1": {"Vzz_1e21_V_per_m2": 11.9, "asymmetry": 0.97, "isotope": "33S", "quadrupole_coupling_size_MHz": 20.0, "highest_NQR_line_MHz": 11.5}, "S2": {"Vzz_1e21_V_per_m2": 12.8, "asymmetry": 0.7, "isotope": "33S", "quadrupole_coupling_size_MHz": 21.5, "highest_NQR_line_MHz": 11.6}}}, "ground_state": {"method": "r²SCAN+rVV10", "program": "dft", "energy_above_hull_meV_per_atom": 0, "magnetic_order": "none"}, "notes_on_the_results": {"notes": ["By Löwdin's projections, Sb's p orbital along the axis of Vzz holds 1.00 electrons, and the two across it 0.74 each on average. These counts move charge from anions to cations, so they compare only between sites with like neighbours, and to about 0.03 electron. In our tests such counts followed large changes of a gradient, but not always those of about 10%.", "Where the asymmetry is near 1, Vzz's sign and axis say little."]}, "run_times": {"this_property": ["r²SCAN+rVV10 single point with electric field gradients (16 atoms, 90 k-points): 30 s on 16 vCPUs (Intel Xeon).", "r²SCAN+rVV10 single point (16 atoms, 90 k-points): 16 s on 16 vCPUs (Intel Xeon).", "Together these used 12 vCPU-minutes."]}}